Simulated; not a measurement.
{"formula": "FeNi5Pt6", "space_group": "Immm", "property": "relaxed structure and formation energy", "method": {"name": "r²SCAN", "program": "our DFT code", "known_error": "On magnetic metals in our tests, it missed measured formation enthalpies by 0.08 eV per atom and volumes by 2% on average. Its competing phases and elements may have used any of our builds. Put on one zero, their energies agreed within 0.13 meV per atom in nine of ten, but about one magnetic run in fifty ended in another state."}, "notes": ["A learned potential took the relaxation's first steps, and DFT finished it. No distortion of lower symmetry was looked for, except any that an order of spins or orbitals brings, so the crystal may be unstable against one.", "The values with spin–orbit coupling rest on a further run, with no atom moved and the spins started along c. All the others leave it out. In our tests on six compounds, our DFT code and VASP differed by 0.01 eV per atom on average in the coupling's effect on the formation energy.", "The hull is built from a list of measured and predicted phases of these elements, in the same method. Most of those were relaxed by a learned potential and then loosely by DFT, which in a few left the potential's cell as it was.", "In our tests the cohesive energies of 22 transition metals missed by 0.4 eV per atom on average, and a compound carries its elements' errors in proportion.", "The states at the Fermi level are averaged over about 0.1 eV.", "A label such as Ni1 counts that element's sites, in the structure's order.", "The formation energy is relative to ferromagnetic bcc Fe, ferromagnetic fcc Ni and fcc Pt.", "r²SCAN puts the magnetic metals Cr, Fe and Co too low in energy beside many of their compounds, so one that has been made can seem unstable, most of all where that element is among its competing phases. In our tests, the formation energies of CoSb, Co₂P, Zr₂Co, HfCo₂, FeGe, FeSi and Cr₃Si lay about 0.1 to 0.2 eV per atom above measured ones, but those of Pt's alloys with Cr or Fe (CrPt₃, FePt, FePt₃ and Fe₃Pt) lay about as far below.", "A non-collinear magnetic order, of which none was calculated, may be lower.", "r²SCAN can give a metal moments that are too large, or that the real one lacks, and can choose the wrong order."], "values": {"formation_energy_eV_per_atom": -0.188, "energy_above_hull_meV_per_atom": 3, "cohesive_energy_eV_per_atom": 5.36, "band_gap_eV": 0.0, "states_at_fermi_level_per_eV_per_atom": 0.89, "unenhanced_sommerfeld_coefficient_mJ_per_K2_per_mol_of_atoms": 2.09, "density_g_per_cm3": 15.87, "volume_Å3_per_atom": 13.25, "magnetic_order": "ferromagnetic", "kind_of_order_is_decided_in_this_method": true, "net_moment_μB_per_formula_unit": 10.18, "formation_energy_with_spin_orbit_eV_per_atom": -0.177, "band_gap_with_spin_orbit_eV": 0.0, "states_at_fermi_level_with_spin_orbit_per_eV_per_atom": 0.92, "dimensions_of_bonding": 3, "is_polar": false, "nearest_neighbours_Å": {"Ni–Pt": 2.61, "Fe–Pt": 2.62}, "neighbours": {"Fe": "8 Pt (4 at 2.62 and 4 at 2.64 Å) and 4 Ni at 2.71 Å [cuboctahedron]", "Ni1": "8 Pt (4 at 2.64 and 4 at 2.65 Å) and 4 Ni at 2.68 Å [cuboctahedron]", "Ni2": "8 Pt (2 at 2.62, 4 at 2.63 and 2 at 2.65 Å) and 4 Ni (2 at 2.68 and 2 at 2.74 Å) [cuboctahedron]", "Ni3": "8 Pt (2 at 2.61 and 6 at 2.63 Å), 2 Fe at 2.71 Å and 2 Ni at 2.74 Å [cuboctahedron]", "Pt1": "6 Ni (2 at 2.61, 2 at 2.62 and 2 at 2.65 Å), 2 Fe at 2.62 Å and 4 Pt at 2.72 Å [cuboctahedron]", "Pt2": "7 Ni (5 at 2.63, 1 at 2.64 and 1 at 2.65 Å), 1 Fe at 2.64 Å and 4 Pt (2 at 2.70 and 2 at 2.72 Å) [cuboctahedron]"}, "shortest_distances_of_other_pairs_Å": {"Fe–Fe": 3.83}, "lowest_mixture_of_other_formulas": [{"formula": "FeNi3Pt4", "space_group": "I4/mmm", "share_of_atoms": 0.667, "formation_energy_eV_per_atom": -0.219, "structure_is_from": "Alexandria"}, {"formula": "NiPt", "space_group": "P4/mmm", "share_of_atoms": 0.333, "formation_energy_eV_per_atom": -0.132, "structure_is_from": "the Materials Project"}], "energy_above_that_mixture_meV_per_atom": 3}, "structure": {"cell": {"a": 3.834, "b": 7.218, "c": 11.495}, "sites": [["Fe", "2a", 0, 0, 0], ["Ni", "2d", 0.5, 0, 0.5], ["Ni", "4i", 0, 0, 0.337], ["Ni", "4j", 0.5, 0, 0.1662], ["Pt", "4h", 0, 0.2528, 0.5], ["Pt", "8l", 0, 0.2498, 0.1675]], "relaxed_in": "r²SCAN", "before_relaxation": {"source": "a calculated one from the Alexandria database", "space_group": "Immm", "cell": {"a": 3.855, "b": 7.32, "c": 11.527}, "sites": [["Fe", "2a", 0, 0, 0], ["Ni", "2d", 0.5, 0, 0.5], ["Ni", "4i", 0, 0, 0.3358], ["Ni", "4j", 0.5, 0, 0.1646], ["Pt", "4h", 0, 0.2509, 0.5], ["Pt", "8l", 0, 0.2496, 0.1672]]}}, "notes_on_the_results": {"notes": ["Another structure of this formula, one from OQMD in space group Cmmm, lies 4 meV per atom below the crystal, which counts as a tie, and has nearly the same volume."]}, "run_times": {"relaxation_and_ground_state": ["The learned potential PET-OMat, first guess at the structure, which DFT may not use (12 atoms): 9 s on 4 vCPUs (AMD EPYC).", "Our DFT code, r²SCAN single point, 2 runs (12 atoms): 17 s (300 k-points, light settings) and 32 s (72 k-points, spin-polarised) on 4 vCPUs (Intel Xeon).", "Our DFT code, r²SCAN single point, 13 runs (spin-polarised): from 12 s (12 atoms, 300 k-points, light settings) to 5.9 min (48 atoms, 150 k-points) on 16 vCPUs, summing to 17 min.", "Our DFT code, r²SCAN relaxation, 4 runs (spin-polarised): from 21 s (12 atoms, 540 k-points, 4 steps) to 3.1 min (48 atoms, 80 k-points, 5 steps) on 16 vCPUs, summing to 5.8 min.", "Our DFT code, r²SCAN single point with band energies (12 atoms, 540 k-points, bands at 233 k-points, spin-polarised): 1.9 min on 16 vCPUs (Intel Xeon).", "Our DFT code, r²SCAN single point with density of states (12 atoms, 135 k-points, 1,080-point k-mesh for the density of states, spin-polarised): 55 s on 16 vCPUs (Intel Xeon).", "Our DFT code, r²SCAN+SOC single point with density of states (12 atoms, 135 k-points, 1,080-point k-mesh for the density of states): 56 s on 16 vCPUs (AMD EPYC).", "Together these used 7.1 vCPU-hours."]}}